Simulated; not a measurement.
{"formula": "Nd6Si4S17", "space_group": "P-1", "property": "orbital make-up of the electronic states", "method": {"name": "r²SCAN, with Löwdin's projections of the states", "program": "our DFT code", "known_error": "In our tests on 61 crystals, our DFT code and VASP agreed within 0.05 eV on a centre and 1 point on a share nine times in ten, but another choice of orbitals often changes a share by 10 to 60% of itself, and typically moves a centre by 0.1 eV, or by 0.3 for an early metal's d and 0.7 for a metal's p."}, "notes": ["Our DFT code projects the states on free atoms' orbitals, made orthogonal by Löwdin's method, and our own script averages over energy, so counts and shares are approximate.", "A shell's centre is the mean energy of the middle 80% of its filled states, over all its element's atoms, and its marks are the means around their 10% and 90% points. Its count includes its share of the bonds, so a formally empty shell has one too.", "Energies are from the valence-band top, and states are counted down to −17 eV. A shell may have gaps between its marks, so its centre is a mean and needn't be a level. Weight in a distant band can pull a mark far out, and the centre too.", "The shares of the highest filled and the lowest empty state are means over any states that are degenerate with them. Those within 0.3 eV can differ, since a flatter band nearby can outweigh that state.", "The rest of the states lies in shells that aren't named, such as most elements' outer s, or in no orbital, as between the atoms. Most metals' empty p shells aren't projected on, so their neighbours' counts and shares take in part of that weight.", "The d shell of Nd is wide enough to take in part of the neighbours' states, so its weight in the filled states can be too high.", "The remaining notes are on the crystal's structure and ground state.", "Nd is calculated as trivalent, with its 4f electrons held in the core, so their moment and levels are left out. Its PAW file is pslibrary's, regenerated with an added f projector that was set by agreement with VASP.", "The gap in r²SCAN is usually too narrow, but the 4f levels that are left out, above all Pr's and Tb's, can really lie inside a wide gap, and make the real one narrower still."], "structure": {"cell": {"a": 8.988, "b": 9.967, "c": 14.271, "alpha": 82, "beta": 87.27, "gamma": 89.18}, "sites": [["Nd", "2i", 0.0153, 0.2665, 0.4635], ["Nd", "2i", 0.0861, 0.5799, 0.1657], ["Nd", "2i", 0.1054, 0.8848, 0.8154], ["Nd", "2i", 0.3348, 0.9108, 0.3424], ["Nd", "2i", 0.366, 0.5624, 0.6766], ["Nd", "2i", 0.4486, 0.2381, 0.0018], ["Si", "2i", 0.232, 0.9388, 0.0992], ["Si", "2i", 0.2497, 0.0006, 0.5837], ["Si", "2i", 0.2497, 0.5597, 0.9229], ["Si", "2i", 0.278, 0.5565, 0.3931], ["S", "2i", 0.011, 0.8737, 0.1152], ["S", "2i", 0.0158, 0.9942, 0.6219], ["S", "2i", 0.0409, 0.6491, 0.9518], ["S", "2i", 0.0643, 0.6431, 0.72], ["S", "2i", 0.1102, 0.7007, 0.3439], ["S", "2i", 0.1851, 0.4794, 0.5303], ["S", "2i", 0.2494, 0.1144, 0.1682], ["S", "2i", 0.2553, 0.3838, 0.852], ["S", "2i", 0.2986, 0.8078, 0.5417], ["S", "2i", 0.3093, 0.4132, 0.2995], ["S", "2i", 0.3053, 0.1339, 0.4606], ["S", "2i", 0.3204, 0.9824, 0.9569], ["S", "2i", 0.3406, 0.5007, 0.0565], ["S", "2i", 0.3541, 0.032, 0.7069], ["S", "2i", 0.3693, 0.7826, 0.1661], ["S", "2i", 0.3806, 0.7121, 0.8386], ["S", "2i", 0.484, 0.653, 0.3985]], "relaxed_in": "r²SCAN", "starting_structure": "a calculated one from the Materials Project"}, "values": {"filled_shells": {"Nd 5d": {"electrons_per_atom": 1.7, "centre_eV": null, "lower_mark_eV": null, "upper_mark_eV": -0.7}, "Si 3p": {"electrons_per_atom": 2.2, "centre_eV": null, "lower_mark_eV": null, "upper_mark_eV": -2.8}, "S 3p": {"electrons_per_atom": 4.7, "centre_eV": -2.12, "lower_mark_eV": -4.6, "upper_mark_eV": -0.5}}, "shares_within_0.3_eV_of_the_valence_band_top_percent": {"S 3p": 91, "Nd 5d": 6, "Si 3p": 1, "the rest": 3}, "shares_within_0.3_eV_of_the_conduction_band_bottom_percent": {"Nd 5d": 76, "S 3p": 7, "Si 3p": 2, "the rest": 15}, "shares_of_the_highest_filled_state_percent": {"S 3p": 93, "Nd 5d": 4, "Si 3p": 1, "the rest": 3}, "shares_of_the_lowest_empty_state_percent": {"Nd 5d": 75, "S 3p": 7, "Si 3p": 3, "the rest": 15}}, "ground_state": {"method": "r²SCAN", "program": "our DFT code", "energy_above_hull_meV_per_atom": 9, "magnetic_order_without_4f_moments": "none"}, "notes_on_the_results": {"notes": ["Part of Nd 5d lies far down, among the s bands, which pull its lower mark down to −10.9 eV, and can pull its centre too, which comes out at −3.05 eV, so neither is given as a value.", "Part of Si 3p lies far down, among the s bands, which pull its lower mark down to −12.3 eV, and can pull its centre too, which comes out at −6.73 eV, so neither is given as a value."]}, "run_times": {"this_property": ["Our DFT code, r²SCAN single point with density of states (54 atoms, 3×3×3 k-mesh, 168-point k-mesh for the density of states): 20 min on 16 vCPUs (AMD EPYC)."]}}